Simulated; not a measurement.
{"formula": "C14H12N2O4Pb", "space_group": "P-1", "property": "Bader charges", "method": {"name": "r²SCAN+rVV10, with Bader's analysis of the density", "program": "our DFT code", "known_error": "In our tests on over 100 crystals, our DFT code's and VASP's mean charges of an element differed by 0.01 e in the median, and by about 0.3 e at most, in perchlorates, where our DFT code's match a calculation with all the electrons."}, "notes": ["Sites are numbered by element in the order of the structure's list, and are given only where an element's atoms differ by 0.05 e or more.", "A Bader charge is not an oxidation state: in a salt it's usually smaller, and in an alloy it also counts how the atoms share the space.", "Our own script averages the atoms' charges, and gives any maximum of the density on a bond between two like atoms of a non-metal or metalloid to those atoms.", "The values leave out spin–orbit coupling.", "The remaining notes are on the crystal's structure and ground state.", "The gap in r²SCAN+rVV10 is typically 20 to 30% too narrow, by our tests."], "values": {"mean_charges_e": {"N": -1.23, "H": 0.18, "Pb": 1.43, "C": 0.28, "O": -1.27}, "charges_of_unlike_sites_e": {"H1": 0.47, "H2": 0.46, "H3": 0.06, "H4": 0.07, "H5": 0.04, "H6": 0.05, "H7": 0.06, "H8": 0.04, "H9": 0.07, "H10": 0.04, "H11": 0.4, "H12": 0.45, "C1": 0.34, "C2": -0.02, "C3": -0.03, "C4": -0.01, "C5": -0.02, "C6": -0.03, "C7": -0.02, "C8": 0.0, "C9": -0.05, "C10": -0.01, "C11": 1.67, "C12": 1.65, "C13": 0.44, "C14": 0.0}, "mean_basin_volumes_Å3": {"N": 15.7, "H": 5.6, "Pb": 23.1, "C": 9.4, "O": 15.9}}, "structure": {"cell": {"a": 6.601, "b": 7.775, "c": 13.705, "alpha": 75.46, "beta": 88.45, "gamma": 71.27}, "sites": [["N", "2i", 0.0704, 0.2442, 0.1013], ["N", "2i", 0.3425, 0.9262, 0.5977], ["H", "2i", -0.0137, 0.3529, 0.1308], ["H", "2i", -0.0119, 0.2566, 0.0366], ["H", "2i", 0.094, 0.1711, 0.3026], ["H", "2i", 0.1567, 0.9208, 0.054], ["H", "2i", 0.1901, 0.856, 0.4214], ["H", "2i", 0.1923, 0.564, 0.5128], ["H", "2i", 0.2111, 0.5698, 0.6928], ["H", "2i", 0.2526, 0.2666, 0.4664], ["H", "2i", 0.286, 0.5698, 0.3557], ["H", "2i", 0.3326, -0.0249, 0.7797], ["H", "2i", 0.3821, 0.9207, 0.5267], ["H", "2i", 0.4303, 0.811, 0.6508], ["Pb", "2i", 0.4327, 0.2648, 0.0504], ["C", "2i", 0.1172, 0.0655, 0.1708], ["C", "2i", 0.1297, 0.0466, 0.2745], ["C", "2i", 0.1655, 0.9056, 0.1346], ["C", "2i", 0.1876, 0.8687, 0.3408], ["C", "2i", 0.2273, 0.7278, 0.2013], ["C", "2i", 0.2269, 0.4347, 0.5719], ["C", "2i", 0.2329, 0.4398, 0.6721], ["C", "2i", 0.2381, 0.7092, 0.3051], ["C", "2i", 0.2627, 0.2662, 0.5455], ["C", "2i", 0.272, 0.272, 0.7472], ["C", "2i", 0.2851, 0.5581, 0.1611], ["C", "2i", 0.2843, 0.2698, 0.8555], ["C", "2i", 0.3081, 0.0966, 0.6203], ["C", "2i", 0.308, 0.1037, 0.7212], ["O", "2i", 0.2658, 0.4218, 0.8799], ["O", "2i", 0.2702, 0.5868, 0.0641], ["O", "2i", 0.3208, 0.1165, 0.9224], ["O", "2i", 0.3455, 0.3968, 0.2192]], "relaxed_in": "r²SCAN+rVV10", "starting_structure": "a measured one from the Crystallography Open Database"}, "ground_state": {"method": "r²SCAN+rVV10", "program": "our DFT code", "energy_above_hull_meV_per_atom": 144, "magnetic_order": "none"}, "notes_on_the_results": {"notes": ["The remaining notes are on the crystal's structure and ground state.", "Its volume ends 6% smaller than in the measured structure from which it began. The calculation leaves out thermal and zero-point expansion."]}, "run_times": {"this_property": ["Our DFT code, r²SCAN+rVV10 single point with Bader charges (66 atoms, 72 k-points): 53 s on 16 vCPUs (AMD EPYC)."]}}